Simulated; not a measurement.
{"formula": "RbNi(CO3)2", "space_group": "C2/c", "property": "magnetic ground state among collinear orders", "method": {"name": "r²SCAN+U (U = 2.4 eV on Ni)", "program": "dft", "known_error": "On oxides and halides with a U in our tests, it told rightly whether a magnet has a net moment or is an antiferromagnet in 158 of 184, missed measured ordered moments by 0.3 μB on average, and gave an order to 10 of 11 that really have none. Its competing phases and elements may have used any of our builds. Put on one zero, their energies agreed within 0.13 meV per atom in nine of ten, but about one magnetic run in fifty ended in another state."}, "notes": ["The moments are spins alone, and a site's is that within a sphere whose radius is about 0.4 of its atom's shortest bond.", "A label such as O1 counts that element's sites, in the structure's order."], "caution": "Some of these results are doubtful; see the notes after them.", "structure": {"cell": {"a": 8.431, "b": 9.283, "c": 6.935, "beta": 111.89}, "sites": [["Rb", "4e", 0, 0.1011, 0.25], ["Ni", "4e", 0, 0.6546, 0.25], ["C", "8f", 0.1995, 0.3924, 0.2041], ["O", "8f", 0.0705, 0.3404, 0.0586], ["O", "8f", 0.1573, 0.1732, 0.7235], ["O", "8f", 0.1911, 0.4878, 0.7923]], "relaxed_in": "r²SCAN+U (U = 2.4 eV on Ni)", "starting_structure": "a calculated one from the Alexandria database"}, "values": {"magnetic_order": "antiferromagnetic", "kind_of_order_is_decided_in_this_method": false, "net_moment_μB_per_formula_unit": 0.0, "site_moments_μB": {"Ni": [1.66, -1.66], "O1": [0.09, -0.09], "O2": [0.08, -0.08], "O3": [0.07, -0.07]}, "list_of_orders": [{"order": "the ground state's order (spins opposed in all of the Ni–Ni pairs at 4.51 Å and all at 4.70 Å)", "energy_meV_per_magnetic_atom": -0.1}, {"order": "parallel spins", "energy_meV_per_magnetic_atom": 0}, {"order": "spins opposed in half of the Ni–Ni pairs at 4.51 Å and half at 4.70 Å", "energy_meV_per_magnetic_atom": 1.4}, {"order": "spins opposed in all of the Ni–Ni pairs at 4.51 Å and half at 4.70 Å", "energy_meV_per_magnetic_atom": 27}]}, "ground_state": {"method": "r²SCAN+U", "program": "dft", "energy_above_hull_meV_per_atom": 88}, "notes_on_the_results": {"notes": ["By their coarse meshes of k-points, the list's energies can be several meV off.", "The magnetic order is undecided, since the lowest states are too close to rank with confidence. One of them has a net moment of 1.0 μB per formula unit, and the values are for another. Spins are opposed in all of the Ni–Ni pairs at 4.50 Å and in all at 4.69 Å. The spins form alternating (001) layers, 3.2 Å apart.", "This is the lowest state found from 11 collinear starts. The list's distances and energies, per Ni, are from rougher runs with fewer k-points, on the structure relaxed from parallel spins. With the two compared states relaxed and with the full k-points, this state lies 2.3 meV per Ni below parallel spins. The list leaves out further states, from +34 up.", "The electrons with a U may settle in several states, and this is the lowest that a search found in this cell. A run that starts from free atoms' orbitals, with high parallel spins, ends instead in another metallic state. That lies 12 meV per atom above the lowest state that a search of the orbitals finds, with both on a starting guess that a learned potential had relaxed and DFT hadn't.", "The crystal comes out as a metal with its U, which suits insulators: a U favours moments, and an order of charges or orbitals that would open a gap can be missed."]}}